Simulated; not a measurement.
{"formula": "Ge5Te4S", "space_group": "Imm2", "property": "refractive index and optical absorption", "method": {"name": "r²SCAN+rVV10 by independent particles, moved to HSE06's gap, without excitons, local fields, phonons or spin–orbit coupling", "program": "dft", "known_error": "In our tests on 54 crystals with direct gaps over 1.2 eV, it missed the refractive index measured below the gap by 3% on average, while Abbe numbers were about a quarter too high, and absorption near the edge was often only half the measured."}, "notes": ["If p, d or f levels of Te form a band edge, spin–orbit coupling mixes them, which can brighten a weak or forbidden transition, though not one that parity forbids, and can shrink the spread between polarisations.", "Coordinates of k are in the reciprocal axes of the conventional cell.", "The remaining notes are on the crystal's structure and ground state.", "The ground state's two gaps alone don't show whether spin–orbit coupling has inverted the bands."], "caution": "Some of these results are doubtful; see the notes after them.", "structure": {"cell": {"a": 4.071, "b": 29.228, "c": 4.345}, "sites": [["Ge", "2a", 0, 0, 0], ["Ge", "4d", 0, 0.1998, 0.0629], ["Ge", "4d", 0, 0.4053, 0.0679], ["Te", "4d", 0, 0.0991, 0.1327], ["Te", "4d", 0, 0.3022, 0.1304], ["S", "2b", 0, 0.5, 0.1507]], "relaxed_in": "r²SCAN+rVV10", "starting_structure": "a calculated one from the Alexandria database"}, "values": {"refractive_index_at_long_wavelengths": 5.89, "electronic_permittivity": 34.7, "refractive_index_at_589_nm": 4.99, "refractive_index_at_589_nm_by_polarisation": {"along a": 5.62, "along b": 3.86, "along c": 6.21}, "birefringence_at_long_wavelengths": 1.261, "birefringence_at_589_nm": 2.35, "abbe_number": null, "onset_of_direct_absorption_at_1_per_μm_eV": 0.83, "onset_above_band_gap_eV": 0.28, "onset_of_direct_absorption_at_10_per_μm_eV": 1.11, "direct_absorption_at_589_nm_per_μm": 110, "efficiency_of_an_ideal_solar_cell_0.5_μm_thick_by_direct_absorption_percent": 14.6}, "ground_state": {"method": "r²SCAN+rVV10", "program": "dft", "energy_above_hull_meV_per_atom": 73, "magnetic_order": "none"}, "notes_on_the_results": {"notes": ["Every transition is moved up by 0.23 eV, which makes the least direct gap 0.69 eV, as in HSE06. The band gap in HSE06 is 0.55 eV, and without phonons nothing is absorbed between the two.", "The transition across r²SCAN+rVV10's least direct gap, at a point near k = (0, 1, 0.4), is weak: its Kane energy 2|p|²/m is 0.49 eV, as a mean over polarisations (0.00 along a, 1.5 along b and 0.00 along c). The first transition at that point whose mean Kane energy is 1 eV or more lies 0.49 eV higher.", "Some polarisation reaches 1 per μm at 0.74 eV, and at 0.91 eV all of them do, a spread of 0.17 eV. By axis, it is first reached at 0.91 eV along a, 0.74 eV along b and 0.89 eV along c.", "Up to 8 eV, the mean ε₂, smoothed, has peaks of 70 at 1.8 eV and 6.5 at 6.3 eV.", "Light of 589 nm lies above the direct gap, so the index there is the real part of a complex one, which we haven't tested and which can change fast with the wavelength. The mean index doesn't rise from 656 nm to 486, where it is 6.52 and 3.33, so it has no Abbe number.", "Sunlight (AM1.5G) offers 64.8 mA/cm² above the band gap of 0.55 eV, of which a film 500 nm thick on a mirror, with no reflection at its front, absorbs 55.9 by direct transitions. With only the radiative loss of a perfect absorber with that gap, a film's efficiency would be 14.6%.", "Spin–orbit coupling, which is left out, narrows the least direct gap by 0.09 eV, and may move the onsets by as much.", "The onsets share the error of HSE06's gap. In our tests on 27 semiconductors to which it gave under 1 eV, HSE06 missed the measured gap by 0.2 eV on average.", "The remaining notes are on the crystal's structure and ground state.", "In r²SCAN+rVV10, a gap as narrow as this crystal's is often half the real one, or less."]}, "run_times": {"this_property": ["HSE06 single point with band energies (10 atoms, 81 k-points, bands at 7 k-points): 5.1 min on 16 vCPUs (AMD EPYC).", "r²SCAN+rVV10 single point with independent-particle optics, 2 runs (10 atoms, 144 k-points): 50 s (1 k-point for the optics, 14 empty bands) and 15 min (48 empty bands) on 4 vCPUs (AMD EPYC).", "Together these used 2.4 vCPU-hours."]}}